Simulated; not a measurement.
{"formula": "Sr3SiO", "space_group": "Pnma", "property": "core-level shift in X-ray photoemission", "of": {"line": "Sr 3d", "reference": "strontium, in space group 225"}, "method": {"name": "r²SCAN without spin–orbit coupling, with a core electron taken out of one atom in a supercell of 40 atoms, and the valence electrons relaxed (ΔSCF). Our own script subtracts the reference crystal's result", "program": "VASP 6.6.1, with our DFT code and pydefect 0.10.1 for a charged supercell's images", "known_error": "In our tests on 16 lines of oxides with a gap, 11 shifts were 0.4 to 1.5 eV above the measured ones, by 1.1 on average, and the others, which were Ti's and those of the narrow-gap Bi₂O₂Se, were up to 0.8 below them."}, "notes": ["The hole leaves the supercell charged. The screening part includes a correction of +0.18 eV for its periodic images, with the electrons' permittivity of 11.3 to 11.5 that our DFT code gives in r²SCAN.", "Counted from the valence band's top, as the known error's measurements of such crystals are too, a shift tells as much of that top as of the atom's charge. Counted from the Fermi level, as most spectra are, the line would lie higher by up to that top's real distance from the conduction band. The top is r²SCAN's, whose error differs between kinds of state, so a small shift between two crystals with unlike tops may be the functional's.", "The sites of Sr are numbered as the structure lists them, and a value without a site is the mean over its atoms.", "A positive shift is a higher binding energy than the reference's. The initial-state part is from the level's depth in the ground state, and the screening part is positive where the hole is screened less well than in the reference. Satellites, vibrations and surfaces are left out.", "The level's depth is from the crystal's own cell, and the screening part from two runs of the supercell with the same settings, with the hole and without. There the hole's atom is a species of its own, and the others may have softer PAW files.", "The reference was calculated at its measured structure."], "caution": "The crystal's structure or ground state is in some doubt; see the notes after the results.", "values": {"binding_energy_from_the_valence_band_top_eV": 133.38, "binding_energy_shift_eV": -0.82, "initial_state_part_eV": -1.34, "screening_part_eV": 0.52, "binding_energy_from_the_valence_band_top_by_site_eV": {"Sr1": 133.38, "Sr2": 133.38}, "binding_energy_shift_by_site_eV": {"Sr1": -0.82, "Sr2": -0.82}, "initial_state_part_by_site_eV": {"Sr1": -1.33, "Sr2": -1.34}, "screening_part_by_site_eV": {"Sr1": 0.51, "Sr2": 0.52}, "counted_from": "the valence band's top", "reference_counted_from": "the Fermi level"}, "structure": {"cell": {"a": 7.099, "b": 10.044, "c": 7.103}, "sites": [["Sr", "4c", 0.0069, 0.25, 0.0559], ["Sr", "8d", 0.2235, 0.0289, 0.7233], ["Si", "4c", 0.4811, 0.25, -0.004], ["O", "4a", 0, 0, 0]], "relaxed_in": "r²SCAN+rVV10", "starting_structure": "a measured one from the Crystallography Open Database"}, "ground_state": {"method": "r²SCAN+rVV10", "program": "our DFT code", "energy_above_hull_meV_per_atom": 0, "magnetic_order": "none"}, "notes_on_the_results": {"notes": ["The remaining notes are on the crystal's structure and ground state.", "In r²SCAN+rVV10, a gap as narrow as this crystal's is often half the real one, or less."]}, "run_times": {"this_property": ["Our DFT code, r²SCAN DFPT permittivity and Born charges with their ground state (20 atoms, 72 k-points, 1,440-point k-mesh for the field's response in a reduced basis): 15 min on 16 vCPUs (AMD EPYC).", "pydefect, image-charge correction: 2 s on 4 vCPUs (AMD EPYC).", "Its runs, timed or not, include those on its reference."]}}